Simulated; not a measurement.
{"formula": "Rb4Y3USe8", "space_group": "R-3m", "property": "effective masses", "method": {"name": "r²SCAN+rVV10 without spin–orbit coupling or phonons, as the bare bands' conductivity masses, averaged over each edge's carriers at 300 K", "program": "The DFT code and BoltzTraP2 26.3.1", "known_error": "We have no test on magnets or on f bands, whose masses depend strongly on the functional."}, "notes": ["A carrier's mass is the harmonic mean over directions.", "The distance to the next band is the least at one k-point, among the states within 0.1 eV of the edge.", "A density-of-states mass is that of one band with both spins which would hold as many carriers.", "Spin–orbit coupling splits a degenerate valence top, and can make the holes' density-of-states mass lighter.", "The moments are held in their order, which a real crystal may have lost at 300 K. Another order, even of nearly the same energy, can halve or double a heavy mass.", "The calculated cell is nearly 4 copies of a smaller one. That folds the bands, so the next band can be the same one, brought from another wavevector.", "In reality an actinide's 5f bands are much changed by spin–orbit coupling and by correlation, which are left out, so the figures for any edge that is made of them are only a rough guide.", "The remaining notes are on the crystal's structure and ground state.", "A partly filled 5f shell has several states in r²SCAN, and a calculation can end in one that is up to 0.1 eV per atom above the lowest, with another gap and another ranking of the magnetic orders.", "The ground state's moments on uranium are the spins alone, without the orbital moments that spin–orbit coupling brings. The real moments on uranium, and their order, may be quite different, or they may vanish.", "r²SCAN puts the filled 5f levels of uranium too high and the empty ones too low, so the real gap may be much wider than r²SCAN's.", "The ground state's two gaps alone don't show whether spin–orbit coupling has inverted the bands.", "With spin–orbit coupling a gap in r²SCAN+rVV10 is usually too narrow, unless the bands are inverted, so it needn't be nearer the real one than the gap without.", "r²SCAN+rVV10 can choose the wrong magnetic order, or give one to a crystal that really has none."], "caution": "Some of these results are doubtful; see the notes after them.", "structure": {"cell": {"a": 8.462, "c": 23.723}, "sites": [["Rb", "3a", 0, 0, 0], ["Rb", "9e", 0.5, 0, 0], ["Y", "9d", 0.5, 0, 0.5], ["U", "3b", 0, 0, 0.5], ["Se", "6c", 0, 0, 0.2324], ["Se", "18h", 0.1637, 0.8363, 0.1001]], "relaxed_in": "r²SCAN+rVV10", "starting_structure": "a calculated one from the Alexandria database"}, "values": {"electron_mass_mₑ": 0.51, "electron_masses_by_direction_mₑ": {"in the ab plane": 0.44, "along c": 0.76}, "electron_density_of_states_mass_mₑ": 0.74, "effective_density_of_conduction_states_at_300_K_per_cm3": 1.6e+19, "distance_to_the_next_conduction_band_of_its_spin_eV": 0.0, "distance_to_the_conduction_bottom_of_the_other_spin_eV": 0.12, "hole_mass_mₑ": 1.7, "hole_masses_by_direction_mₑ": {"in the ab plane": 1.1, "along c": 47}, "hole_density_of_states_mass_mₑ": 2.2, "effective_density_of_valence_states_at_300_K_per_cm3": 7.9e+19, "distance_to_the_next_valence_band_of_its_spin_eV": 0.0, "distance_to_the_valence_top_of_the_other_spin_eV": 2.08}, "ground_state": {"method": "r²SCAN+rVV10", "program": "dft", "energy_above_hull_meV_per_atom": 6, "magnetic_order": "ferromagnetic", "kind_of_order_is_decided_in_this_method": false}, "notes_on_the_results": {"notes": ["Spin–orbit coupling, which is left out, takes much of r²SCAN+rVV10's gap, so the real masses may be far from these, and even several times lighter.", "Three bands of one spin meet at the conduction bottom, to within 5 meV.", "Two bands of one spin meet at the valence top, to within 5 meV.", "The gap of these bands, 0.23 eV, is well under HSE06's, 1.10, so their edges may be other states than the real ones, or have other shapes.", "The remaining notes are on the crystal's structure and ground state.", "The magnetic order is undecided, since the lowest states are too close to rank with confidence. The spins lie 8.5 Å or more apart and hardly couple, so they would be paramagnetic at all but the lowest temperatures.", "The gap depends on the order: in r²SCAN+rVV10 and on the same k-points, another state, with opposed spins and no net moment, has a gap that is 0.07 eV wider."]}, "run_times": {"this_property": ["r²SCAN+rVV10 single point with band energies, 6 runs (16 atoms, 98 k-points, spin-polarised): from 62 s (bands at 182 k-points) to 4.9 min (bands at 320 k-points) on 16 vCPUs, summing to 16 min.", "BoltzTraP2, band interpolation and Boltzmann transport (16 atoms, 9 bands, 384 irreducible k-points): 15 s on 4 vCPUs (Intel Xeon).", "Together these used 4.2 vCPU-hours."]}}